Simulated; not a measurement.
{"formula": "CaGa2O4", "space_group": "Pna2_1", "property": "point defect", "of": {"defect": "interstitial O"}, "method": {"name": "r²SCAN supercell at one k-point, searched from several starting structures in PBEsol, relaxed in VASP, given its energies by single points in our DFT code, corrected for its size, and set against HSE06's band edges", "program": "VASP 6.6.1 for the supercells' structures, with our DFT code for their energies, our DFT code for the band edges and the permittivity, and pydefect 0.10.1 for the correction", "known_error": "This sort of defect wasn't checked systematically, but donors' levels deeper than 0.1 eV were 0.4 eV from measured ones on average, and anion vacancies' 0.6 eV; formation energies were 0.5 eV off for Schottky and Frenkel pairs, nearly all in halides, and a like calculation of neutral oxygen vacancies was 0.8 eV off. All those tests but the oxygen vacancies' had VASP's energies for the supercells, and not our DFT code's. The cells weren't relaxed again in our DFT code, which would usually change the energies only slightly. A capture's relaxation and emission peak are more sensitive to that."}, "notes": ["Charges from +2 to −2 were calculated, in a supercell of 112 atoms whose images lie 12.0 Å apart. There, at one mean-value k-point, away from Γ, VASP relaxed 18 defect structures with PBEsol, and then, with r²SCAN, the best at each charge that the defect held. A relaxation stops, often at its first step in the second functional, once it is predicted to gain under 4 meV more in the first or 8 meV in the second, and that gain is counted. One that runs out of steps may have up to 50 meV left. The size correction (after Kumagai and Oba) uses a static permittivity of 10.7 to 12.6 by axis.", "The remaining notes are on the crystal's structure and ground state.", "The gap in r²SCAN is typically 20 to 30% too narrow, by our tests."], "values": {"host_band_gap_eV": 4.87, "stable_charges": [2, 1, 0, -1, -2], "transition_levels": [{"charges": "+2/+1", "above_valence_band_eV": 0.48, "below_conduction_band_eV": 4.39}, {"charges": "+1/0", "above_valence_band_eV": 1.16, "below_conduction_band_eV": 3.71}, {"charges": "0/-1", "above_valence_band_eV": 2.85, "below_conduction_band_eV": 2.02}, {"charges": "-1/-2", "above_valence_band_eV": 2.88, "below_conduction_band_eV": 1.99}], "formation_energy_with_fermi_level_at_valence_band_top_eV": {"+2": 0.48, "+1": 0.96, "0": 2.12, "-1": 4.97, "-2": 7.85}, "formation_energy_with_fermi_level_in_mid_gap_eV": 2.12, "growth_for_these_energies": {"favours_the_defect": "most", "chemical_potentials_from_elements_at_0_K_eV": {"O": -1.1}, "in_equilibrium_with": ["O₂ gas at 1000 K and 1 bar"]}, "opposite_growth": {"chemical_potentials_from_elements_at_0_K_eV": {"O": -3.44}, "in_equilibrium_with": ["solid Ca₃Ga₄O₉ from the Materials Project", "solid GaO from our own calculations"], "adds_to_formation_energy_eV": 2.34}, "unpaired_electrons": {"+2": 2, "+1": 1, "0": 0, "-1": 1, "-2": 0}, "capture_of_a_carrier": {"charge_before": -1, "captures": "hole", "zero_phonon_line_eV": 2.85, "relaxation_energy_eV": null, "mean_phonon_energy_meV": null, "huang_rhys_factor": null, "classical_barrier_to_nonradiative_capture_eV": null, "emission_peak_if_radiative_eV": null, "emission_width_at_300_K_eV": null}}, "structure": {"cell": {"a": 10.329, "b": 7.727, "c": 9.133}, "sites": [["Ca", "4a", 0.1144, 0.0027, 0], ["Ca", "4a", 0.1796, 0.4933, 0.0482], ["Ga", "4a", 0.094, 0.6853, 0.6717], ["Ga", "4a", 0.1166, 0.2838, 0.6729], ["Ga", "4a", 0.129, 0.6917, 0.3448], ["Ga", "4a", 0.1517, 0.2399, 0.3458], ["O", "4a", 0.0314, 0.4764, 0.6081], ["O", "4a", 0.0423, 0.2404, 0.8529], ["O", "4a", 0.047, 0.1729, 0.1944], ["O", "4a", 0.0921, 0.1338, 0.5157], ["O", "4a", 0.1798, 0.6578, 0.8443], ["O", "4a", 0.1974, 0.4706, 0.3193], ["O", "4a", 0.2058, 0.7455, 0.5223], ["O", "4a", 0.2037, 0.7946, 0.1789]], "relaxed_in": "r²SCAN", "starting_structure": "a measured one from the Crystallography Open Database"}, "ground_state": {"method": "r²SCAN", "program": "our DFT code", "energy_above_hull_meV_per_atom": 0, "magnetic_order": "none"}, "notes_on_the_results": {"notes": ["Aligned by the mean electrostatic potential, HSE06's valence-band top lies 0.78 eV below r²SCAN's, and its conduction-band bottom 0.34 eV above r²SCAN's, whose gap is 3.75 eV with the supercell's settings. Unless it is said below, a deep level stays put while those edges move, so its depth changes by that edge's shift.", "The formation energies and levels are from single points in our DFT code with r²SCAN, at the same k-point, on the structures that VASP relaxed: the perfect cell's and the defect's at charges of +2, +1, 0, −1 and −2. The elements' energies are our DFT code's too, as the chemical potentials are. The structures, the spins, the orbitals that decide which states count and the relaxation that follows a capture are VASP's. So are r²SCAN's own gap and band edges above, and the energy by which the perfect crystal traps a carrier, which therefore compares only roughly with the energies here.", "At a charge of −2, it has 2 Ga at 1.95 to 1.99 Å and 2 Ca at 2.33 to 2.48 Å, and one O atom has moved 1.2 Å away from it. At a charge of −1, with one unpaired electron and 64% of the atoms' spin on one O, it has 2 Ga at 2.10 to 2.16 Å, 1 O at 2.24 Å and 2 Ca at 2.39 to 2.53 Å. At a charge of 0, it has 1 O at 1.51 Å. At a charge of +1, with one unpaired electron and 79% of the atoms' spin on two O, it has 1 O at 1.37 Å. At a charge of +2, with two unpaired electrons and 74% of the atoms' spin on two O, it has 1 O at 1.28 Å, and one Ga atom has moved 0.9 Å away from it.", "From its element at 0 K, whatever else that would form, it costs 1.10 eV less.", "At a charge of −1 the defect can capture a hole from the valence-band top, which frees 2.85 eV. The energy that the atoms then give to phonons is uncertain, since before they move the captured carrier may lie partly in a band, so it isn't given, and nor is what follows from it. Any error in HSE06's gap passes into these energies. The hole is taken from its band's edge, though by this method it first traps itself in this crystal, by 1.08 eV, which would lower the zero-phonon line by as much.", "O₂ is taken as no richer than at 1000 K and 1 bar, and all else is at 0 K. With the Fermi level less than 0.95 eV below the conduction-band bottom its energy is below zero, so it would form until it had pushed the Fermi level back.", "The level (+2/+1) lies inside r²SCAN's own valence band, and would leave the gap if it moved with that edge to HSE06's. By this method, the last hole at a charge of +2 and +1 is bound hardly more deeply, if at all, than one that traps itself in the perfect crystal, which gains 1.08 eV with its self-interaction avoided. So it may belong or pass to the host, and those charges may not be stable. The charge −1 is stable by only 0.01 eV, which is within this method's error, so it may not be stable at all. Each charge's spin was chosen at a k-point that splits degenerate levels, and in PBEsol unless another came close there, so a higher one may be the true one. Only its likeliest places were calculated, so a lower one may have been missed. Only the nearest neighbours are listed, so longer bonds may be left out. HSE06 often makes so wide a gap too narrow, by a few tenths of an eV or, in the widest, by over 2 eV, so levels may lie further from one edge or both than is given, and one just inside the true gap may be missed. The edges' error also passes into the formation energies of charged states, and of those with a shallow or localised carrier."]}, "run_times": {"this_property": ["Our DFT code, r²SCAN single point, 7 runs: from 32 s (56 atoms, 3×3×3 k-mesh) to 1.8 min (112 atoms, 1 k-point) on 4 vCPUs, summing to 8.4 min.", "Our DFT code, HSE06 single point (56 atoms, 8 k-points): 94 s on 32 vCPUs (AMD EPYC).", "Our DFT code, r²SCAN single point with band energies (56 atoms, 36 k-points, bands at 4 k-points): 30 s on 16 vCPUs (Intel Xeon).", "Our DFT code, r²SCAN DFPT Γ-point phonons, permittivity and Born charges with their ground state (56 atoms, 3×3×3 k-mesh, further k-points of its own for the field's response): 15 min on 16 vCPUs (Intel Xeon).", "pydefect, finite-size charge corrections, 19 runs: 2 to 4 s each on 4 vCPUs, summing to 55 s.", "Its runs, timed or not, include those on the perfect crystal, and any on an element, but not those behind its hull of competing phases."]}}